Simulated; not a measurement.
{"formula": "LaCu2Sn2", "space_group": "C2/m", "property": "electric field gradients and quadrupole couplings", "method": {"name": "r²SCAN", "program": "dft", "known_error": "In our tests on 74 crystals, 83 quadrupole couplings of various elements lay typically 10% from the measured ones, and within 25% four times in five, though small ones can be far off."}, "notes": ["The gradients are for atoms at rest. Vzz is the tensor's principal value of largest size. A coupling is the size of eQVzz/h, for the isotope's tabulated quadrupole moment Q (Stone, IAEA, INDC(NDS)-0833, 2021).", "Spin–orbit coupling is left out, which can move the gradients at and beside Sn. In our tests it moved some heavy elements' by next to nothing, and Bi's in Bi₂Se₃ by over half."], "caution": "Some of these results are doubtful; see the notes after them.", "values": {"sites": {"La": {"Vzz_1e21_V_per_m2": 4.24, "asymmetry": 0.53, "isotope": "139La", "quadrupole_coupling_size_MHz": 21.1, "highest_NQR_line_MHz": 4.39}, "Cu": {"Vzz_1e21_V_per_m2": -0.95, "asymmetry": 0.77, "Vzz_axis": "along b", "isotope": "63Cu", "quadrupole_coupling_size_MHz": 5.08, "highest_NQR_line_MHz": 2.78}, "Sn": {"Vzz_1e21_V_per_m2": 17.3, "asymmetry": 0.66}}}, "structure": {"cell": {"a": 11.291, "b": 4.356, "c": 4.68, "beta": 110.25}, "sites": [["La", "2a", 0, 0, 0], ["Cu", "4i", 0.2534, 0, 0.8435], ["Sn", "4i", 0.3622, 0, 0.4287]], "relaxed_in": "r²SCAN", "starting_structure": "a calculated one from the Alexandria database"}, "ground_state": {"method": "r²SCAN", "program": "dft", "energy_above_hull_meV_per_atom": 0, "magnetic_order": "none"}, "notes_on_the_results": {"notes": ["At Cu, a coarser mesh of k-points changes the gradient by 6%.", "By Löwdin's projections, Cu's d orbitals hold 9.74 electrons, and dxy + dx²−y² − (dxz + dyz)/2 − dz² is 0.00, with z along the axis of Vzz. These counts move charge from anions to cations, so they compare only between sites with like neighbours, and to about 0.03 electron. A positive imbalance makes Vzz more positive, but uneven p orbitals, which aren't counted, often outweigh it.", "At La and Sn, a coarser mesh of k-points may change the gradient by up to a quarter, or by 0.04 × 10²¹ V/m² where it is small."]}, "run_times": {"this_property": ["r²SCAN single point with electric field gradients, 2 runs (5 atoms): 16 s (1,890 k-points) and 29 s (3,840 k-points) on 16 vCPUs (AMD EPYC).", "r²SCAN single point (5 atoms, 864 k-points): 31 s on 4 vCPUs (AMD EPYC).", "Together these used 14 vCPU-minutes."]}}